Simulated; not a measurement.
{"reaction": "PI3 + NH3 → PI2(NH2) + HI", "what": "Exchange of I in phosphorus triiodide with NH3, in the gas", "ligands": {"NH2": "amido"}, "about": "Each species is calculated as one uncharged molecule in vacuum, in its lowest form found, whatever its form in a real solid, liquid or vapour. Molecules are chosen to fill series, and some have never been made.", "series": ["Exchange of I in MI3 with NH3, in the gas", "Exchange of X in PX3 with NH3, in the gas"], "method": {"program": "The DFT code, in Gaussian basis sets, with all electrons and scalar relativity (X2C).", "structures": "Shapes, conformers and spins were searched with the learned potential OrbMol-v2. The lowest few of each spin were then relaxed in PBE0-D3(BJ), which also gave the harmonic vibrations. That used x2c-TZVPPall on C and H, and the energies' basis on other atoms.", "energies": "Single points on those structures, each with a search for lower electronic states, in x2c-TZVPPall (quadruple zeta from K on) with added diffuse functions, and with no counterpoise correction. Open shells are unrestricted, and so is a singlet where that lowers it. Each species has the spin that is lowest in ωB97M-V, which is the main method. ωB97M(2) is a double hybrid.", "CCSD(T)": "On restricted Hartree–Fock orbitals, in x2c-TZVPPall, plus MP2's change on going to x2c-QZVPPall with added diffuse functions. Hf to Hg instead have cc-pwCVTZ-PP and cc-pwCVQZ-PP, with core potentials. The valence is correlated, with any shells just under it, and the rest is frozen. It isn't extrapolated to a complete basis.", "thermal_terms": "An ideal gas at 1 bar, of rigid rotors with PBE0-D3(BJ)'s unscaled harmonic vibrations. The entropy of modes under about 100 cm⁻¹ is damped by Grimme's formula. Only one conformer counts, so entropies and free energies of floppy molecules are rough. All the methods share these terms, and the spin–orbit shift.", "charges_and_bond_orders": "Intrinsic charges and spin populations come from the DFT code's own form of intrinsic atomic orbitals, and bond orders are Wiberg–Mayer indices in similar orbitals.", "spin_orbit_coupling": "Its shift is that of self-consistent two-component PBE0, in a triple-zeta basis with spin–orbit core potentials on heavy atoms. A light degenerate radical has its first-order lowering instead, and a free F, Cl or Br atom has its hydride's shift plus that lowering (an atom's from the DFT code's built-in PBE atom)."}, "check_against_measurements": "This reaction counts as unchecked, as the check had too few cases like it. On 30 measured exchange enthalpies (nearly all the mean, per ligand, of replacing all of a centre's halides, methyls or hydrides with HF or water), ωB97M-V is off by a mean of 5 kJ/mol (11%), and passes the marks that were set beforehand.", "check_of_the_search": "Of 139 random reactions that were searched again, with 2.5 times the effort and other random starts, 0 of 263 species and 2 of 32 saddles came out over 4 kJ/mol lower. The largest fall in a barrier was 41 kJ/mol (13%). The reaction enthalpies moved by a mean of 0.1 kJ/mol (0.04%). That leaves out 1 whose repeat hadn't ended.", "products_less_reactants": {"enthalpy_at_298_K_kJ_per_mol": {"ωB97M-V": 10.5, "PBE0-D3(BJ)": 21.3, "r²SCAN-D4": 19.2, "ωB97M(2)": 16.2, "CCSD(T)": 18.0}, "agreement": "The 5 values agree on its sign. They span 11 kJ/mol, or 102% of ωB97M-V's.", "its_parts_kJ_per_mol": {"ωB97M-V electronic energy": 18.8, "spin–orbit shift": 2.0, "PBE0-D3(BJ) zero-point energy": -8.9, "heating to 298 K": -1.4}, "PBE0-D3(BJ)_entropy_at_298_K_J_per_mol_K": 11, "ωB97M-V_Gibbs_energy_at_1_bar_kJ_per_mol": {"298 K": 7, "500 K": 4, "700 K": -1}, "D3(BJ)_dispersion's_part_of_PBE0's_value_kJ_per_mol": 2.9}, "barrier": {"path": "One step, in the reactant's spin, in which one molecule of the co-reactant binds to the centre, and passes a hydrogen to the leaving ligand's donor atom. No other mechanism was searched, and one may be faster. Any complex of the two reactants isn't calculated here. Where a Lewis acid meets a base such as NH3 or H2O, the barrier from their complex can be higher by 100 kJ/mol or more.", "search": "It's the lowest found in 16 tries with the learned potential OrbMol-v2, refined in PBE0-D3(BJ). It was followed downhill to both sides in PBE0-D3(BJ) too.", "check_against_measurements": "This kind of step is unchecked, as the check had no such case. A check on 9 measured activation energies (of β-hydride elimination from alkyls of B, Al and Ga, and of the decay of SiH4, Si2H6 and GeH4) missed its marks, as only 5 gave a saddle in PBE0. With ωB97M-V added for such saddles, 9 of the same cases give one, and ωB97M-V is off by a mean of 10 kJ/mol (6.3%), and most on Si2H6, whose saddle lies under its products. Its changes between like molecules are 83% off, and too few are clear for a verdict.", "from_the_separate_reactants_to_the_saddle_without_tunnelling": {"enthalpy_at_298_K_kJ_per_mol": {"ωB97M-V": 30.9, "PBE0-D3(BJ)": 24.2, "r²SCAN-D4": 23.1, "ωB97M(2)": 32.0, "CCSD(T)": 35.5}, "agreement": "The 5 values agree on its sign. They span 12 kJ/mol, or 40% of ωB97M-V's.", "its_parts_kJ_per_mol": {"ωB97M-V electronic energy": 37.7, "spin–orbit shift": 2.3, "PBE0-D3(BJ) zero-point energy": -4.2, "heating to 298 K": -4.9}, "PBE0-D3(BJ)_entropy_at_298_K_J_per_mol_K": -140, "ωB97M-V_Gibbs_energy_at_1_bar_kJ_per_mol": {"298 K": 73, "500 K": 102, "700 K": 131}, "D3(BJ)_dispersion's_part_of_PBE0's_value_kJ_per_mol": -9.1}, "saddle_in_PBE0-D3(BJ)": {"imaginary_wavenumber_cm⁻¹": 396, "breaking": [{"bond": "N–H", "length_Å": 1.263, "order": 0.44}, {"bond": "P–I", "length_Å": 3.884, "order": 0.04}], "forming": [{"bond": "I–H", "length_Å": 1.912, "order": 0.5}, {"bond": "P–N", "length_Å": 1.78, "order": 0.84}], "moving_hydrogen's_intrinsic_charge_e": 0.2, "centre's_intrinsic_charge_e": 0.48, "atoms_Å": "P 0.000 0.000 0.000; I 0.339 2.309 0.646; I -0.323 0.133 -2.435; I 2.109 -0.822 3.157; N 1.712 -0.485 0.035; H 1.991 -0.587 1.262; H 1.829 -1.420 -0.350; H 2.347 0.155 -0.434"}}, "rates": {"method": "Transition-state theory for this one path, with no tunnelling or recrossing, for a free precursor molecule in 100 Pa of the co-reactant. It's capped where the step or its reverse would outrun the collisions of hard spheres 5 Å across. Where the two bind by over about 90 kJ/mol, most of the precursor can be held as their complex, and reacts more slowly than this. It's the forward rate alone, in the high-pressure limit, so a small molecule at a reactor's pressure can be far slower, and a surface far faster. The rates aren't checked against measurements, and an error of 10 kJ/mol changes one 8-fold at 300 °C. The methods share their entropies, whose error can be tenfold too, and isn't in the spread.", "200 °C": {"log10_of_the_rate_per_s": {"ωB97M-V": -0.8, "PBE0-D3(BJ)": -0.1, "r²SCAN-D4": 0.0, "ωB97M(2)": -1.0, "CCSD(T)": -1.4}, "spread_across_methods_in_powers_of_ten": 1.4, "in_ωB97M-V": {"set_by": "the saddle", "ΔH_kJ_per_mol": 31, "log10_of_the_prefactor_of_exp(−ΔH/RT)_per_s": 2.6}}, "300 °C": {"log10_of_the_rate_per_s": {"ωB97M-V": -0.2, "PBE0-D3(BJ)": 0.4, "r²SCAN-D4": 0.5, "ωB97M(2)": -0.3, "CCSD(T)": -0.6}, "spread_across_methods_in_powers_of_ten": 1.1, "in_ωB97M-V": {"set_by": "the saddle", "ΔH_kJ_per_mol": 32, "log10_of_the_prefactor_of_exp(−ΔH/RT)_per_s": 2.7}}, "400 °C": {"log10_of_the_rate_per_s": {"ωB97M-V": 0.3, "PBE0-D3(BJ)": 0.8, "r²SCAN-D4": 0.9, "ωB97M(2)": 0.2, "CCSD(T)": -0.1}, "spread_across_methods_in_powers_of_ten": 1.0, "in_ωB97M-V": {"set_by": "the saddle", "ΔH_kJ_per_mol": 33, "log10_of_the_prefactor_of_exp(−ΔH/RT)_per_s": 2.8}}}, "species": [{"species": "PI3", "name": "phosphorus triiodide", "formula": "I3P", "spin": "singlet", "starts_relaxed": {"by the learned potential": 16, "by DFT, until clearly higher": 3}, "in_PBE0-D3(BJ)": {"bonds_to_the_centre": [{"ligand": "I", "count": 3, "distances_Å": {"P–I": 2.448}, "bond_order": 0.99, "relaxed_force_constant_N_per_m": 157, "ligand's_intrinsic_charge_e": -0.07}], "angles_degrees": {"I–P–I": [102]}, "centre's_charge_e": {"intrinsic": 0.19, "Bader": 0.4}, "dipole_moment_D": 0.01, "highest_filled_level_eV": -7.34, "orbital_gap_eV": 4.47, "zero_point_energy_kJ_per_mol": 7.6, "entropy_at_298_K_J_per_mol_K": 368, "strongest_harmonic_infrared_bands_[cm⁻¹,km/mol]": [[322, 2], [345, 135]], "atoms_Å": "P 0.000 0.000 0.000; I -1.444 1.452 1.343; I 0.149 1.217 -2.119; I 2.205 0.390 0.988"}}, {"species": "NH3", "name": "ammonia", "formula": "H3N", "smiles": "N", "spin": "singlet"}, {"species": "PI2(NH2)", "name": "aminodiiodophosphine", "formula": "H2I2NP", "spin": "singlet", "starts_relaxed": {"by the learned potential": 24, "by DFT, until clearly higher": 3}, "in_PBE0-D3(BJ)": {"bonds_to_the_centre": [{"ligand": "I", "count": 1, "distances_Å": {"P–I": 2.503}, "bond_order": 0.88, "relaxed_force_constant_N_per_m": 128, "ligand's_intrinsic_charge_e": -0.2}, {"ligand": "I", "count": 1, "distances_Å": {"P–I": 2.448}, "bond_order": 0.97, "relaxed_force_constant_N_per_m": 162, "ligand's_intrinsic_charge_e": -0.1}, {"ligand": "NH2", "count": 1, "distances_Å": {"P–N": 1.672}, "bond_order": 1.03, "relaxed_force_constant_N_per_m": 387, "ligand's_intrinsic_charge_e": -0.22}], "angles_degrees": {"I–P–I": [101], "I–P–N": [98, 106]}, "centre's_charge_e": {"intrinsic": 0.52, "Bader": 1.1}, "dipole_moment_D": 2.45, "highest_filled_level_eV": -7.16, "orbital_gap_eV": 4.97, "zero_point_energy_kJ_per_mol": 75.4, "entropy_at_298_K_J_per_mol_K": 365, "strongest_harmonic_infrared_bands_[cm⁻¹,km/mol]": [[526, 288], [864, 63], [1577, 51], [3552, 42], [3660, 48]], "atoms_Å": "P 0.000 0.000 0.000; I 1.100 -2.129 0.722; I 1.776 1.610 0.494; N -1.049 0.413 1.235; H -0.717 0.519 2.182; H -1.951 -0.041 1.189"}}, {"species": "HI", "name": "hydrogen iodide", "formula": "HI", "smiles": "I", "spin": "singlet"}], "run_times": ["search over shapes, conformers and spins, with the learned potential OrbMol-v2, 4 runs (2 to 6 atoms): 10 to 25 s each on 4 vCPUs (AMD EPYC).", "PBE0-D3(BJ) relaxations and vibrations, in the DFT code, 4 runs (2 to 6 atoms): 7 to 735 s each on 4 vCPUs (AMD EPYC).", "single points in four functionals, with PBE0's charges and bond orders, in the DFT code, 4 runs (2 to 6 atoms): 8 to 106 s each on 4 vCPUs (AMD EPYC).", "PBE0 single points without and with spin–orbit coupling, in the DFT code, 5 runs (2 to 8 atoms): 3 to 15 s each on 4 vCPUs (AMD EPYC).", "CCSD(T) in a triple-zeta basis, and MP2 in a quadruple-zeta one, in the DFT code, 3 runs (4 to 8 atoms): 37 to 161 s each on 16 vCPUs (AMD EPYC, Intel Xeon).", "CCSD(T) in a triple-zeta basis, and MP2 in a quadruple-zeta one, in the DFT code, 2 runs (2 to 4 atoms): 3 s each on 4 vCPUs (AMD EPYC).", "search for the saddle point, with the learned potential OrbMol-v2 (8 atoms): 97 s on 4 vCPUs (AMD EPYC).", "PBE0-D3(BJ) saddle search and vibrations, in the DFT code (8 atoms): 534 s on 8 vCPUs (AMD EPYC).", "single points in four functionals, with PBE0's charges and bond orders, in the DFT code (8 atoms): 134 s on 8 vCPUs (AMD EPYC)."]}